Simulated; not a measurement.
{"material": "Y(0001) on YOF(0001) (rhombohedral oxyfluoride structure)", "family": "metal films on oxides and halides", "design": {"metal": "Y(0001)", "substrate": "YOF(0001)"}, "interface": "Y(0001) on YOF(0001) (rhombohedral oxyfluoride structure)", "metal_structure": "hcp", "model": "A clean film on a clean face, at 0 K. It is strained to a common cell with at least six of its atoms to a layer, and never to a smaller one or a multiple of that, even where the two lattices match, so it usually meets the face at many different sites. The work of adhesion is the work to part them, or twice the metal's surface energy if that is less. The contact angle follows from it by the Young–Dupré equation.", "method": "r²SCAN+rVV10 with PAW at 450 eV, in the DFT code. The learned potential PET-MAD searched for the face's reconstruction and the film's placing, and DFT relaxed the lowest that it found, with the ceramic's lower half held and the film's outer layers rigid. There is no dipole correction. Each material's crystal and surface energy, and an insulator's band edges, were calculated once beforehand, and aren't among this design's timed runs.", "check_against_measurements": {"summary": "The work of adhesion was compared with published wetting, mostly read at second hand (Harding 1970, Ogino 1973, Li 1992, Gladkikh 2015, and others). Nearly all is of liquid drops, whose works were divided by 0.78, the median ratio of the liquids' measured tensions to the calculated surface energies. On 46 pairs, changes were 0.73 J/m² off, against 0.84 for predicting none, but changes of substrate alone were no better than predicting none, and Fe, Co and Ni on silica came out about 1 J/m² too low. So the least change is supported only for a change of metal. A single contact angle, fitted to all pairs, does better, at 0.60. Pairs that reacted in the laboratory were left out, though some are allowed here, such as Ti on MgO. The angle was not scored, and the height and the barrier are unchecked. Three pairs that were found later, on Y₂O₃ and BaTiO₃, were missed by 0.4 to 0.6 J/m², and leave those figures nearly as they are. Only 16 of the listed crystals were compared, so the rest are unchecked, as are films of Sb, Bi and compounds.", "properties": {"work of adhesion": {"bar": "missed, with an error in a change of 0.73 J/m² where at most 0.45 was allowed, and 73% of signs right where 80% were needed", "least_change_taken_as_resolved": "0.8 J/m²"}}, "failed": {"a work of adhesion's change between two substrates": "an error in a change of 0.68 J/m², against a bar of 0.45 and 0.60 for predicting no change"}}, "known_limit": "The work to part is the strained film's, while the metal's surface energy is the unstrained one. The contact angle, the cap on the work of adhesion and any interface energy therefore mix the two, and may be biased where the strain changes the film's area by over 5%, as it does in this cell. The size of that bias wasn't calculated.", "caution": "Some of these results are doubtful; see the notes after them.", "work_of_adhesion_J_per_m2": 0.84, "work_to_part_J_per_m2": 0.84, "work_to_part_before_sides_relax_J_per_m2": 1.17, "work_to_part_by_PET_MAD_J_per_m2": 0.79, "given_back_as_sides_relax_J_per_m2": {"film": 0.32, "ceramic": 0.01}, "contact_angle_degrees": 108, "metal_surface_energy_J_per_m2": 1.21, "ceramic_surface_energy_mean_of_both_faces_J_per_m2": 0.68, "first_layer_above_highest_ceramic_atom_angstrom": 2.26, "first_layer_to_nearest_ceramic_atom": {"Y–F": {"least_angstrom": 2.27, "mean_angstrom": 2.29, "film_atoms": 7, "film_atoms_near_the_least": 7, "near_means_within_angstrom": 0.35}, "Y–Y": {"least_angstrom": 3.91, "mean_angstrom": 3.96, "film_atoms": 7, "film_atoms_near_the_least": 7, "near_means_within_angstrom": 0.35}, "Y–O": {"least_angstrom": 4.39, "mean_angstrom": 4.45, "film_atoms": 7, "film_atoms_near_the_least": 7, "near_means_within_angstrom": 0.35}}, "in_the_top_angstrom_of_a_cell_of_the_bare_face": "1 F", "area_angstrom2": 86.9, "film_principal_strains": [0.0326, 0.0326], "angle_as_laid_between_film_shortest_in_plane_bond_and_face_shortest_repeat_degrees": 21.8, "k_mesh": [3, 3, 1], "electron_barrier_with_HSE06_edges_eV": 1.42, "ceramic_HSE06_gap_on_its_mesh_eV": 6.66, "barrier_range_over_the_middle_atoms_eV": 0.16, "barrier_definition": "The bulk's HSE06 conduction edge, lined up on the electrostatic potential at the slab's middle atoms, less the slab's r²SCAN+rVV10 Fermi level. The range is the span of those atoms' line-ups. That span is between single sites of a thin, relaxed slab, and isn't the mean's error. In 173 test designs the innermost atoms alone moved the mean by at most about 0.25 eV.", "bulk_HSE06_and_r2SCAN_edges_seconds_on_16_CPUs": 13, "crystals": ["YOF is indexed in R-3m, with a = 3.786 Å, c = 18.834 Å, as DFT relaxed it. It started from the Crystallography Open Database's entry 2106385, which PET-MAD relaxed first."], "registry": "Every atom of the first layer ends atop one F of the ceramic, within 0.14 Å sideways.", "structure_relaxed_by_PET_MAD": {"cell_angstrom": [[-1.893, 9.836, 0.0], [-7.572, -6.558, 0.0], [0.0, 0.0, 33.126]], "elements": ["F", "F", "F", "F", "F", "F", "F", "Y", "Y", "Y", "Y", "Y", "Y", "Y", "O", "O", "O", "O", "O", "O", "O", "O", "O", "O", "O", "O", "O", "O", "Y", "Y", "Y", "Y", "Y", "Y", "Y", "F", "F", "F", "F", "F", "F", "F", "F", "F", "F", "F", "F", "F", "F", "Y", "Y", "Y", "Y", "Y", "Y", "Y", "O", "O", "O", "O", "O", "O", "O", "O", "O", "O", "O", "O", "O", "O", "Y", "Y", "Y", "Y", "Y", "Y", "Y", "F", "F", "F", "F", "F", "F", "F", "Y", "Y", "Y", "Y", "Y", "Y", "Y", "Y", "Y", "Y", "Y", "Y", "Y", "Y", "Y", "Y", "Y", "Y", "Y", "Y", "Y", "Y", "Y", "Y", "Y", "Y", "Y", "Y"], "positions_angstrom": [[-7.573, -0.001, 5.5], [-5.68, 3.278, 5.5], [-3.787, 6.556, 5.5], [-5.68, -3.28, 5.5], [-3.787, -0.001, 5.5], [-1.894, 3.278, 5.5], [-1.894, 9.835, 5.5], [-5.68, 1.092, 6.562], [-3.786, 4.37, 6.562], [-1.894, 7.649, 6.562], [-3.786, -2.187, 6.562], [-1.894, 1.092, 6.562], [-7.572, -2.187, 6.562], [-7.572, 4.37, 6.562], [-3.787, 2.185, 7.126], [-1.894, 5.464, 7.126], [-7.573, 2.185, 7.126], [-1.894, -1.094, 7.126], [-7.573, -4.373, 7.126], [-5.68, -1.094, 7.126], [-5.68, 5.464, 7.126], [-5.679, 1.092, 8.813], [-3.786, 4.371, 8.813], [-1.893, 7.65, 8.813], [-3.786, -2.187, 8.813], [-1.893, 1.092, 8.813], [-7.572, -2.187, 8.813], [-7.572, 4.371, 8.813], [-3.786, 2.185, 9.375], [-1.893, 5.464, 9.375], [-7.572, 2.185, 9.375], [-1.893, -1.094, 9.375], [-7.572, -4.372, 9.375], [-5.679, -1.094, 9.375], [-5.679, 5.464, 9.375], [-7.572, 0.0, 10.426], [-5.679, 3.279, 10.426], [-3.786, 6.558, 10.426], [-5.679, -3.279, 10.426], [-3.786, 0.0, 10.426], [-1.893, 3.279, 10.426], [0.0, 0.0, 10.426], [-3.785, 2.186, 11.857], [-1.902, 5.476, 11.856], [-7.582, 2.179, 11.859], [-1.879, -1.094, 11.855], [-7.579, -4.373, 11.85], [-5.682, -1.087, 11.856], [-5.679, 5.46, 11.854], [-7.579, 0.01, 12.808], [-5.681, 3.282, 12.811], [-3.778, 6.547, 12.816], [-5.686, -3.273, 12.777], [-3.773, 0.006, 12.802], [-1.908, 3.276, 12.812], [-1.903, 9.832, 12.814], [-5.678, 1.094, 13.429], [-3.794, 4.369, 13.45], [-1.898, 7.651, 13.476], [-3.773, -2.185, 13.398], [-1.881, 1.093, 13.445], [-7.593, -2.182, 13.406], [-7.584, 4.371, 13.414], [-7.549, -0.024, 15.2], [-5.709, 3.277, 15.194], [-3.811, 6.544, 15.233], [-5.683, -3.253, 15.105], [-3.767, -0.011, 15.161], [-1.901, 3.284, 15.202], [-1.878, 9.852, 15.252], [-5.664, 1.091, 15.638], [-3.802, 4.352, 15.701], [-1.891, 7.637, 15.709], [-3.795, -2.188, 15.59], [-1.905, 1.094, 15.688], [-7.577, -2.184, 15.599], [-7.588, 4.411, 15.608], [-3.825, 2.124, 16.873], [-1.968, 5.509, 16.971], [-7.474, 1.937, 17.048], [-1.806, -1.02, 17.013], [-7.454, -4.103, 17.007], [-5.398, -1.219, 17.061], [-5.965, 5.391, 17.021], [-10.36, 2.918, 19.196], [-13.925, 1.798, 19.265], [-10.474, -0.785, 19.208], [-17.22, -0.064, 19.232], [-13.968, -1.932, 19.223], [-13.137, 5.466, 19.181], [-14.863, -5.63, 19.202], [-12.366, 3.397, 21.922], [-15.922, 1.951, 21.919], [-12.855, -0.324, 21.922], [-11.784, 7.103, 21.955], [-16.356, -1.824, 21.91], [-13.412, -4.105, 21.919], [-9.391, 1.04, 21.926], [-10.181, 3.066, 24.783], [-13.697, 1.661, 24.783], [-10.722, -0.681, 24.783], [-17.212, 0.256, 24.783], [-14.238, -2.086, 24.783], [-13.156, 5.408, 24.783], [-14.779, -5.833, 24.783], [-12.345, 3.378, 27.626], [-15.86, 1.973, 27.626], [-12.886, -0.369, 27.626], [-11.804, 7.126, 27.626], [-16.401, -1.774, 27.626], [-13.426, -4.116, 27.626], [-9.37, 1.036, 27.626]]}, "structure_relaxed_by_DFT": {"cell_angstrom": [[-1.893, 9.836, 0.0], [-7.572, -6.558, 0.0], [0.0, 0.0, 33.126]], "elements": ["F", "F", "F", "F", "F", "F", "F", "Y", "Y", "Y", "Y", "Y", "Y", "Y", "O", "O", "O", "O", "O", "O", "O", "O", "O", "O", "O", "O", "O", "O", "Y", "Y", "Y", "Y", "Y", "Y", "Y", "F", "F", "F", "F", "F", "F", "F", "F", "F", "F", "F", "F", "F", "F", "Y", "Y", "Y", "Y", "Y", "Y", "Y", "O", "O", "O", "O", "O", "O", "O", "O", "O", "O", "O", "O", "O", "O", "Y", "Y", "Y", "Y", "Y", "Y", "Y", "F", "F", "F", "F", "F", "F", "F", "Y", "Y", "Y", "Y", "Y", "Y", "Y", "Y", "Y", "Y", "Y", "Y", "Y", "Y", "Y", "Y", "Y", "Y", "Y", "Y", "Y", "Y", "Y", "Y", "Y", "Y", "Y", "Y"], "positions_angstrom": [[-7.573, -0.001, 5.5], [-5.68, 3.278, 5.5], [-3.787, 6.556, 5.5], [-5.68, -3.28, 5.5], [-3.787, -0.001, 5.5], [-1.894, 3.278, 5.5], [-1.894, 9.835, 5.5], [-5.68, 1.092, 6.562], [-3.786, 4.37, 6.562], [-1.894, 7.649, 6.562], [-3.786, -2.187, 6.562], [-1.894, 1.092, 6.562], [-7.572, -2.187, 6.562], [-7.572, 4.37, 6.562], [-3.787, 2.185, 7.126], [-1.894, 5.464, 7.126], [-7.573, 2.185, 7.126], [-1.894, -1.094, 7.126], [-7.573, -4.373, 7.126], [-5.68, -1.094, 7.126], [-5.68, 5.464, 7.126], [-5.679, 1.092, 8.813], [-3.786, 4.371, 8.813], [-1.893, 7.65, 8.813], [-3.786, -2.187, 8.813], [-1.893, 1.092, 8.813], [-7.572, -2.187, 8.813], [-7.572, 4.371, 8.813], [-3.786, 2.185, 9.375], [-1.893, 5.464, 9.375], [-7.572, 2.185, 9.375], [-1.893, -1.094, 9.375], [-7.572, -4.372, 9.375], [-5.679, -1.094, 9.375], [-5.679, 5.464, 9.375], [-7.572, 0.0, 10.426], [-5.679, 3.279, 10.426], [-3.786, 6.558, 10.426], [-5.679, -3.279, 10.426], [-3.786, 0.0, 10.426], [-1.893, 3.279, 10.426], [0.0, 0.0, 10.426], [-3.786, 2.186, 11.793], [-1.894, 5.465, 11.795], [-7.572, 2.186, 11.795], [-1.892, -1.091, 11.796], [-7.572, -4.371, 11.793], [-5.678, -1.092, 11.793], [-5.678, 5.463, 11.792], [-7.565, -0.002, 12.826], [-5.682, 3.277, 12.834], [-3.792, 6.553, 12.828], [-5.678, -3.279, 12.833], [-3.782, -0.001, 12.834], [-1.894, 3.283, 12.833], [-1.894, 9.845, 12.83], [-5.674, 1.091, 13.394], [-3.791, 4.368, 13.397], [-1.892, 7.651, 13.388], [-3.786, -2.189, 13.392], [-1.894, 1.102, 13.395], [-7.569, -2.186, 13.391], [-7.573, 4.375, 13.395], [-7.566, 0.002, 15.097], [-5.692, 3.272, 15.108], [-3.785, 6.554, 15.095], [-5.677, -3.277, 15.112], [-3.774, -0.007, 15.101], [-1.892, 3.293, 15.11], [-1.899, 9.842, 15.095], [-5.677, 1.096, 15.664], [-3.785, 4.371, 15.668], [-1.893, 7.651, 15.626], [-3.779, -2.192, 15.669], [-1.899, 1.094, 15.665], [-7.565, -2.179, 15.665], [-7.58, 4.374, 15.672], [-3.791, 2.176, 16.716], [-1.897, 5.53, 16.756], [-7.637, 2.16, 16.75], [-1.854, -1.124, 16.755], [-7.594, -4.359, 16.719], [-5.647, -1.065, 16.716], [-5.66, 5.442, 16.709], [-11.373, 2.145, 19.046], [-14.998, 2.195, 18.985], [-9.422, -1.074, 19.052], [-17.115, -0.957, 18.985], [-13.31, -1.224, 18.982], [-13.258, 5.463, 19.015], [-15.188, -4.329, 19.041], [-12.554, 3.449, 22.008], [-16.155, 1.981, 22.066], [-12.982, -0.172, 22.082], [-11.933, 7.088, 22.008], [-16.438, -1.861, 22.077], [-13.479, -4.027, 22.016], [-9.494, 1.078, 21.988], [-10.316, 3.107, 24.859], [-13.832, 1.702, 24.859], [-10.857, -0.64, 24.859], [-17.347, 0.297, 24.859], [-14.372, -2.045, 24.859], [-13.291, 5.449, 24.859], [-14.913, -5.792, 24.859], [-12.479, 3.42, 27.702], [-15.995, 2.014, 27.702], [-13.02, -0.328, 27.702], [-11.939, 7.167, 27.702], [-16.536, -1.733, 27.702], [-13.561, -4.075, 27.702], [-9.505, 1.078, 27.702]]}, "notes_on_the_results": {"warnings": ["The first layer's atoms have moved sideways against one another by 1.3 Å in rms, so that layer has turned or rearranged under the rest of the film, and the results are for that structure. In PET-MAD this placing takes 0.79 J/m² to part, against a median of 0.79 for all 16."]}, "run_times": ["search of a film's placings with PET-MAD (112 atoms): 78 s on 16 vCPUs (AMD EPYC).", "r²SCAN+rVV10 relaxation of a slab, 5 runs (28 to 112 atoms): 37 to 2,532 s each on 16 vCPUs (AMD EPYC, Intel Xeon).", "r²SCAN+rVV10 levels of a slab (112 atoms): 91 s on 16 vCPUs (AMD EPYC)."]}